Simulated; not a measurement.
{"formula": "Na3CoO3", "space_group": "P-1", "property": "magnetic ground state among collinear orders", "method": {"name": "r²SCAN+U (U = 2.3 eV on Co)", "program": "dft", "known_error": "On oxides and halides with a U in our tests, it told rightly whether a magnet has a net moment or is an antiferromagnet in 158 of 184, missed measured ordered moments by 0.3 μB on average, and gave an order to 10 of 11 that really have none. Its competing phases and elements may have used one too. Put on one zero, their energies agreed within 0.13 meV per atom in nine of ten, but about one magnetic run in fifty ended in another state."}, "notes": ["The moments are spins alone, and a site's is that within a sphere whose radius is about 0.4 of its atom's shortest bond.", "A label such as O1 counts that element's sites, in the structure's order.", "In our tests on oxides, the gap in r²SCAN with a U missed measured ones by 0.5 eV on average, and was about as often too wide as too narrow."], "caution": "Some of these results are doubtful; see the notes after them.", "structure": {"cell": {"a": 5.69, "b": 5.878, "c": 6.325, "alpha": 64.38, "beta": 89.37, "gamma": 85.55}, "sites": [["Na", "2i", 0.0632, 0.245, 0.2561], ["Na", "2i", 0.357, 0.7293, 0.0201], ["Na", "2i", 0.4385, 0.7315, 0.5549], ["Co", "2i", 0.1404, 0.3086, 0.6905], ["O", "2i", 0.1945, 0.5758, 0.374], ["O", "2i", 0.2421, 0.0292, 0.6554], ["O", "2i", 0.2534, 0.4069, 0.8999]], "relaxed_in": "r²SCAN+U (U = 2.3 eV on Co)", "starting_structure": "a measured one from the Crystallography Open Database"}, "values": {"magnetic_order": "antiferromagnetic", "kind_of_order_is_decided_in_this_method": true, "net_moment_μB_per_formula_unit": 0.0, "site_moments_μB": {"Co": [2.75, -2.75], "O1": [0.28, -0.28], "O2": [0.26, -0.26], "O3": [0.27, -0.27]}, "list_of_orders": [{"order": "the ground state's order (spins opposed in none of the Co–Co pairs at 2.87 Å, none at 4.42 Å, none at 4.91 Å and all at 5.47 Å)", "energy_meV_per_magnetic_atom": -3.4}, {"order": "spins opposed in none of the Co–Co pairs at 2.87 Å, all at 4.42 Å, none at 4.91 Å and all at 5.47 Å", "energy_meV_per_magnetic_atom": -2.6}, {"order": "spins opposed in none of the Co–Co pairs at 2.87 Å, none at 4.42 Å, all at 4.91 Å and all at 5.47 Å", "energy_meV_per_magnetic_atom": -2.4}, {"order": "spins opposed in none of the Co–Co pairs at 2.87 Å, all at 4.42 Å, none at 4.91 Å and none at 5.47 Å", "energy_meV_per_magnetic_atom": -2.0}, {"order": "parallel spins", "energy_meV_per_magnetic_atom": 0}, {"order": "spins opposed in all of the Co–Co pairs at 2.87 Å, all at 4.42 Å, all at 4.91 Å and none at 5.47 Å", "energy_meV_per_magnetic_atom": 29}]}, "ground_state": {"method": "r²SCAN+U", "program": "dft", "energy_above_hull_meV_per_atom": 0}, "notes_on_the_results": {"notes": ["By their coarse meshes of k-points, the list's energies can be several meV off.", "Learned potentials relaxed some other structures of this formula and put them higher, and DFT didn't calculate them, so one may still be lower.", "Spins are parallel out to 4.91 Å, and opposed in all of the Co–Co pairs at 5.47 Å and in all at 5.48 Å. The spins form alternating (011) layers, 5.1 Å apart.", "This is the lowest state found from 17 collinear starts. The list's distances and energies, per Co, are from rougher runs with fewer k-points, on the structure relaxed from parallel spins. With the full k-points, and relaxed only where that promised a gain, this state lies 3.4 meV per Co below parallel spins. Relaxing this order promised next to no gain, so its structure is the one to which the parallel start relaxed. The list leaves out further states, from −1.2 up.", "The electrons with a U may settle in several states, and this is the lowest that a search found in this cell."]}}